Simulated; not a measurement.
{"film": "amorphous InGaZnO₄ of low density (5.53 g/cm³)", "defect": "one added H", "method": "Plane-wave PAW DFT in VASP 6.6.1, with the potentials In_d, Ga_d_GW, Zn, O and H, at 450 eV, in a periodic amorphous cell of about 72 metal atoms, made self-consistent at the one k-point (¼, ¼, ¼). Each run begins with a rough one in PBEsol, which in a charged cell gives a BRMIX warning, as it starts from neutral atoms. Every run is a single point at a structure that r²SCAN relaxed in our DFT code, in a cell that a learned potential had quenched. A defect's structure is a minimum from a search about one site. It needn't be the lowest there, nor its charge the stable one. The cell has one defect for about 100 O, and a uniform background cancels any charge. Its O are matched to the perfect film's by the least movement, which also names any vacant site, and a distance from the defect is from the nearest of that site and its H. r²SCAN and LAK are meta-GGAs, and HSE06 is a screened hybrid. A quadrupole coupling, as NMR sees it, is C_Q = eQV_zz/h, where V_zz is the largest principal value in size of the electric field gradient at the nucleus, with the atoms at rest and no spin. η is that tensor's asymmetry, from 0 to 1, and near 1 the sign of C_Q means little. Q is 2.85783 for ²H, −25.58 for ¹⁷O, 772 for ¹¹⁵In, 107 for ⁷¹Ga and 122 for ⁶⁷Zn, in mb (Pyykkö, Mol. Phys. 116, 1328, 2018), the last good to 8%. The cores are frozen, so their polarisation is left out. The atoms described are any H, any hydroxyl's O, the nearest metal to any H on metal and, where electrons are trapped, the nearby metal or pair of metals whose spheres gain most s electrons in r²SCAN. Beside an H, those must also match the metals that hold the electrons in our DFT code. If that leaves no O or no metal, the most changed one is added, which is that within 4 Å whose 1s level the defect moves most, up or down. In, Ga and Zn count as bonded to O within 2.65, 2.35 and 2.5 Å, and to H within 2.45, 2.2 and 2.25, and H to O within 1.3.", "film's_making": "The film is modelled by 8 cubic, periodic and stoichiometric cells of 168 atoms, with no surface and no hydrogen of their own. A learned potential cooled each from a melt, at 10 K/ps from 1,900 to 700 K, in a swollen box that it then released, which left it less dense, with wider voids. r²SCAN relaxed the cells to zero pressure, though a cube keeps a shear stress of about 1 GPa, and aged them: it put a vacancy (neutral, and +2) or a proton at each O, or a hydride beside each metal atom, relaxed, undid that and relaxed again, and kept any form that was over 0.04 eV lower with no O–O or metal–metal bond. A wider search can still find lower ones. A sputtered or ALD film isn't made so, and its structure may differ.", "known_errors": "Against PySCF's r²SCAN with all electrons in 11 small molecules, the gradients at In, Ga and Zn were on average 10 to 12% too small with the usual potentials, and 2 to 4% with semicore ones, which free the next s and p shells. With either they were about 4% too small at O, and 3% too large at H. In four cells of amorphous InGaZnO₄, semicore potentials raised In's by 10%, Ga's by 9% and Zn's by 4%. No value here is corrected for that. In five defects' cells with the usual potentials, a cutoff of 600 eV or four k-points moved an element's in r²SCAN by under 1% on average. No larger cell was tried, and no second code has repeated a film.", "lab_check": "Against seven measured couplings of Zn, Ga and O in crystalline oxides and hydroxides, r²SCAN's median miss was 20%, which misses our bar of 15%, LAK's 20% and HSE06's 18%. r²SCAN's were 20 to 26% too small at three Ga, 43% at the one Zn, and up to 17% too large at three O. With semicore potentials, which we tried afterwards, its median miss was 18%. We found none at In or H, or in a film.", "series": "Quadrupole couplings: added H atoms in amorphous InGaZnO₄ of low density (5.53 g/cm³)", "cell": {"name": "cell 2, site 166", "atoms_with_no_defect": "In24 Ga24 Zn24 O96", "side_Å": 12.94, "film's_density_g/cm³": 5.53}, "charge": "+1", "hydrogen_is": "a hydroxyl", "atoms_within_4_Å_of_the_defect_or_described_below,_by_their_numbers_in_this_cell,_xyz_in_Å": "H 168: 0.00 0.00 0.00; O 121: 0.48 0.42 -0.75; O 165: -1.01 0.15 1.47; Ga 43: 0.53 2.25 -0.32; In 14: 0.96 -0.62 -2.60; In 20: -2.51 1.35 0.51; O 166: 1.25 2.36 1.38; O 145: -1.20 2.82 -0.38; O 77: 2.25 -1.88 -1.35; In 2: -0.18 1.65 2.77; In 11: -0.80 -1.40 2.86; Zn 65: 3.18 -0.82 0.06; O 162: 1.18 -2.07 2.32; O 107: -2.18 -2.46 -0.71; O 113: -3.11 0.39 -1.32; O 104: 2.98 -0.07 1.83; O 122: -1.01 -1.11 -3.31; O 83: 3.51 1.16 -0.78; O 132: 1.52 1.27 -3.25; Zn 62: 1.22 -3.57 -0.62; O 126: 1.55 3.41 -1.31; O 91: 0.61 0.05 3.93; Ga 27: -3.62 -1.36 -1.01", "nuclei": [{"nucleus": "²H of atom 168", "is": "a hydroxyl's H", "neighbours_(and_how_many_O_each_metal_has)": "nearest O at 0.988 and 1.79 Å; its O has Ga at 1.88 Å (4 O), In at 2.18 Å (5 O)", "C_Q_MHz": {"r²SCAN": 0.227, "LAK": 0.226, "HSE06": 0.228}, "η": {"r²SCAN": 0.1, "LAK": 0.11, "HSE06": 0.1}}, {"nucleus": "¹⁷O of atom 121", "is": "a hydroxyl's O", "neighbours_(and_how_many_O_each_metal_has)": "Ga at 1.88 Å (4 O), In at 2.18 Å (5 O); H at 0.988 Å", "from_the_defect_Å": 0.99, "in_the_perfect_film": "Ga at 1.82 Å (4 O), Zn at 1.99 Å (4 O), In at 2.10 Å (5 O)", "moved_from_there_Å": 0.23, "in_the_perfect_film_in_r²SCAN": {"C_Q_MHz": 4.94, "η": 0.93}, "C_Q_MHz": {"r²SCAN": 7.29, "LAK": 7.03, "HSE06": 7.48}, "η": {"r²SCAN": 0.45, "LAK": 0.55, "HSE06": 0.42}}, {"nucleus": "⁷¹Ga of atom 43", "is": "the most changed metal within 4 Å", "neighbours": "O at 1.83, 1.84, 1.85 and 1.88 Å; nearest metal Ga at 3.06 Å", "from_the_defect_Å": 2.33, "in_the_perfect_film": "O at 1.82, 1.84, 1.87 and 1.87 Å; nearest metal Ga at 3.10 Å", "moved_from_there_Å": 0.12, "in_the_perfect_film_in_r²SCAN": {"C_Q_MHz": -12.0, "η": 0.66}, "C_Q_MHz": {"r²SCAN": 8.9, "LAK": 8.9, "HSE06": 9.2}, "η": {"r²SCAN": 0.39, "LAK": 0.41, "HSE06": 0.39}}], "other_atoms_within_4_Å": {"columns": "the atom (and its neighbours), its distance from the defect in Å, C_Q in MHz in the perfect film in r²SCAN, the same here in r²SCAN, LAK and HSE06, and η here in r²SCAN", "rows": ["O 165 (In3) 1.79 5.08 -3.55 -3.30 -3.75 0.89", "In 14 (5 O) 2.84 -211 112 109 118 0.91", "In 20 (6 O) 2.90 -126 -95 -95 -100 0.69", "O 166 (In3Ga) 3.01 2.83 2.82 2.64 2.95 0.59", "O 145 (In2Ga) 3.09 4.58 4.59 4.12 4.90 0.91", "O 77 (InGaZn2) 3.22 -1.94 1.71 1.68 1.80 0.61", "In 2 (5 O) 3.23 -209 166 165 174 0.96", "In 11 (6 O, was 5 O) 3.28 373 335 332 352 0.56", "Zn 65 (4 O) 3.29 -26.2 -22.9 -23.2 -23.8 0.85", "O 162 (InGa2) 3.32 4.13 4.63 4.41 4.75 0.44", "O 107 (InGaZn) 3.37 4.23 4.22 3.84 4.46 0.56", "O 113 (In2GaZn) 3.40 3.95 3.87 3.59 4.05 0.17", "O 104 (InGaZn) 3.50 5.35 5.76 5.44 5.96 0.36", "O 122 (In3Ga) 3.64 -2.00 -2.25 -2.11 -2.35 0.24", "O 83 (In2Zn2) 3.78 2.84 3.36 3.10 3.56 0.62", "O 132 (In2Ga) 3.81 5.95 6.03 5.59 6.27 0.41", "Zn 62 (4 O) 3.82 42.3 43.2 43.6 -44.8 0.98", "O 126 (In2Ga2) 3.97 3.57 3.88 3.72 3.99 0.51", "O 91 (In2GaZn) 3.98 -1.98 -2.05 -1.92 -2.18 0.89", "Ga 27 (4 O) 4.00 19.9 18.0 18.0 18.6 0.12"]}, "run_times": ["r²SCAN ground state, with core levels and field gradients, in VASP, 2 runs (168 to 169 atoms): 992 to 1,280 s each on 16 vCPUs (AMD EPYC, Intel Xeon).", "LAK ground state, with core levels and field gradients, in VASP (169 atoms): 822 s on 16 vCPUs (Intel Xeon).", "HSE06 ground state, with core levels and field gradients, in VASP (169 atoms): 4,287 s on 16 vCPUs (AMD EPYC)."]}